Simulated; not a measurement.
{"formula": "Y4Ni4Bi3Sb5", "space_group": "P-4m2", "property": "relaxed structure and formation energy", "method": {"name": "r²SCAN", "program": "dft", "known_error": "On compounds other than oxides and halides in our tests, it missed measured formation enthalpies by 0.06 eV per atom and volumes by 1.6% on average. Its competing phases and elements may have used any of our builds. Put on one zero, their energies agreed within 0.13 meV per atom in nine of ten, but about one magnetic run in fifty ended in another state."}, "notes": ["A learned potential took the relaxation's first steps, and DFT finished it. No distortion of lower symmetry was looked for, except any that an order of spins or orbitals brings, so the crystal may be unstable against one.", "The values with spin–orbit coupling rest on a further run, with no atom moved. All the others leave it out.", "The hull is built from a list of measured and predicted phases of these elements, in the same method. Most of those were relaxed by a learned potential and then loosely by DFT, which in a few left the potential's cell as it was.", "In our tests the cohesive energies of 22 transition metals missed by 0.4 eV per atom on average, and a compound carries its elements' errors in proportion.", "Without spin–orbit coupling, which lowers free atoms of Tl, Pb, Bi and Po, the cohesive energy is too high.", "The states at the Fermi level are averaged over about 0.1 eV.", "A label such as Y1 counts that element's sites, in the structure's order.", "Our list of phases has no other structure of this formula, so none was compared."], "values": {"formation_energy_eV_per_atom": -0.697, "energy_above_hull_meV_per_atom": 67, "cohesive_energy_eV_per_atom": 4.11, "band_gap_eV": 0.0, "states_at_fermi_level_per_eV_per_atom": 0.51, "unenhanced_sommerfeld_coefficient_mJ_per_K2_per_mol_of_atoms": 1.19, "density_g_per_cm3": 8.24, "volume_Å3_per_atom": 23.01, "magnetic_order": "none", "formation_energy_with_spin_orbit_eV_per_atom": -0.688, "band_gap_with_spin_orbit_eV": 0.0, "states_at_fermi_level_with_spin_orbit_per_eV_per_atom": 0.48, "dimensions_of_bonding": 3, "is_polar": false, "nearest_neighbours_Å": {"Ni–Sb": 2.55, "Y–Ni": 3.09, "Bi–Bi": 3.11, "Bi–Sb": 3.11}, "neighbours": {"Y1": "4 Ni at 3.09 Å, 4 Sb at 3.23 Å and 4 Bi at 3.41 Å [1 more Sb at 3.45 Å]", "Y2": "4 Ni at 3.11 Å, 6 Sb (4 at 3.24 and 2 at 3.36 Å) and 2 Bi at 3.36 Å [1 more Sb at 3.48 Å]", "Ni1 and Ni2": "4 Sb at 2.55 Å, 4 Y at 3.09 to 3.11 Å and 4 Ni at 3.11 Å", "Bi1 and Bi2": "4 Bi at 3.11 Å and 4 Y at 3.41 Å", "Bi3": "4 Sb at 3.11 Å and 4 Y at 3.36 Å", "Sb1": "4 Bi at 3.11 Å and 4 Y at 3.36 Å", "Sb2 and Sb3": "4 Ni at 2.55 Å and 4 Y at 3.23 to 3.24 Å [1 more Y at 3.45 to 3.48 Å]"}, "lowest_mixture_of_other_formulas": [{"formula": "YNiSb", "space_group": "F-43m", "share_of_atoms": 0.562, "formation_energy_eV_per_atom": -0.99, "structure_is_from": "the Materials Project"}, {"formula": "Bi", "share_of_atoms": 0.188}, {"formula": "NiSb", "space_group": "P6_3/mmc", "share_of_atoms": 0.125, "formation_energy_eV_per_atom": -0.255, "structure_is_from": "the Materials Project"}, {"formula": "YSb", "space_group": "Fm-3m", "share_of_atoms": 0.125, "formation_energy_eV_per_atom": -1.399, "structure_is_from": "the Materials Project"}], "energy_above_that_mixture_meV_per_atom": 67}, "structure": {"cell": {"a": 4.401, "c": 19.004}, "sites": [["Y", "2g", 0, 0.5, 0.1373], ["Y", "2g", 0, 0.5, 0.6334], ["Ni", "2e", 0, 0, 0.2511], ["Ni", "2f", 0.5, 0.5, 0.2511], ["Bi", "1a", 0, 0, 0], ["Bi", "1b", 0.5, 0.5, 0], ["Bi", "1c", 0.5, 0.5, 0.5], ["Sb", "1d", 0, 0, 0.5], ["Sb", "2g", 0, 0.5, 0.3187], ["Sb", "2g", 0, 0.5, 0.8165]], "relaxed_in": "r²SCAN", "before_relaxation": {"source": "a guess, made by putting other elements into another crystal's structure, and relaxing or resizing it with learned potentials", "space_group": "P-4m2", "cell": {"a": 4.422, "c": 18.924}, "sites": [["Y", "2g", 0, 0.5, 0.1372], ["Y", "2g", 0, 0.5, 0.6326], ["Ni", "2e", 0, 0, 0.2515], ["Ni", "2f", 0.5, 0.5, 0.2516], ["Bi", "1a", 0, 0, 0], ["Bi", "1b", 0.5, 0.5, 0], ["Bi", "1c", 0.5, 0.5, 0.5], ["Sb", "1d", 0, 0, 0.5], ["Sb", "2g", 0, 0.5, 0.3193], ["Sb", "2g", 0, 0.5, 0.8163]]}}, "notes_on_the_results": {"notes": ["The formation energy is relative to hcp Y (ferromagnetic in r²SCAN, unlike the real metal; the moments lower that metal by about 40 meV per Y atom), ferromagnetic fcc Ni, rhombohedral Bi and rhombohedral Sb.", "The relaxed crystal is itself among the listed phases, one built by analogy with a form of Ce₄Ni₄Bi₃Sb₅.", "No lower state came from starting with parallel or opposed spins."]}, "run_times": {"relaxation_and_ground_state": ["The learned potential PET-OMat, first guess at the structure, which DFT may not use (16 atoms): 12 s on 4 vCPUs (AMD EPYC).", "r²SCAN single point, 9 runs (16 atoms): from 34 s (98 k-points, light settings) to 72 s (98 k-points, spin-polarised, light settings) on 4 vCPUs (Intel Xeon), summing to 7.9 min.", "r²SCAN single point, 4 runs (spin-polarised, light settings): from 23 s (16 atoms, 98 k-points) to 84 s (32 atoms, 64 k-points) on 16 vCPUs (Intel Xeon), summing to 3.4 min.", "r²SCAN relaxation, 2 runs (16 atoms, 5 steps): 28 s (98 k-points) and 37 s (256 k-points) on 16 vCPUs (Intel Xeon).", "r²SCAN single point with band energies (16 atoms, 128 k-points, bands at 77 k-points): 29 s on 16 vCPUs (Intel Xeon).", "r²SCAN single point with density of states (16 atoms, 50 k-points, 400-point k-mesh for the density of states): 20 s on 16 vCPUs (Intel Xeon).", "r²SCAN+SOC single point with density of states (16 atoms, 50 k-points, 400-point k-mesh for the density of states): 61 s on 16 vCPUs (Intel Xeon).", "Together these used 2.2 vCPU-hours."]}}